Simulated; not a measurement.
{"formula": "ScRhPdSn", "space_group": "F-43m", "property": "optical response and colour of a metal", "method": {"name": "r²SCAN", "program": "dft", "known_error": "In our tests on 21 metals, its reflectance near 633 nm missed the measured one by 4 percentage points in the median, but by 19 to 28 in copper, TiN and AuAl₂, and in an earlier test by 38 in VN."}, "notes": ["The spectrum is that of independent particles, without local fields or spin–orbit coupling. The free electrons' damping isn't calculated, but taken as 0.1 eV. The transitions between bands are smeared by 0.1 eV, and their lifetimes, which would smooth peaks and dips, are left out.", "A reflectance is a flat surface's at normal incidence, and the colour is that of its mirror reflection in daylight. They and ε are means over polarisations. The film is free-standing and has that mean ε, and the sunlight is AM1.5G. The sphere is far smaller than the wavelength, and a value for a range is a mean over photon energy. The dip is the lowest clear local minimum from 390 to 750 nm, and its place is only rough.", "The lowest plasmon is taken as the first energy at which ε₁ rises through zero with an ε₂ under 2, or under 5 if that zero is sharp. The strongest peak of energy loss can lie far higher. Over 8 eV ε₁ often grazes zero, so the plasmon can be many eV wide, and another zero could have counted. Its energy hasn't been tested against measurement."], "structure": {"cell": {"a": 6.473}, "sites": [["Sc", "4a", 0, 0, 0], ["Rh", "4c", 0.25, 0.25, 0.25], ["Pd", "4d", 0.75, 0.75, 0.75], ["Sn", "4b", 0.5, 0.5, 0.5]], "relaxed_in": "r²SCAN", "starting_structure": "a calculated one from the Alexandria database"}, "values": {"unscreened_plasma_energy_of_free_electrons_eV": 5.16, "lowest_plasmon_eV": 13.45, "interband_onset_eV": null, "reflectance_percent": {"450 nm": 40, "550 nm": 37, "633 nm": 41, "650 nm": 45}, "permittivity_at_633_nm": {"ε1": 0.6, "ε2": 10}, "dip_in_reflectance": {"wavelength_nm": 580, "reflectance_percent": 35}, "interband_ε2": {"0.5 eV": 26, "0.75 eV": 16, "1 eV": 17, "1.25 eV": 12, "1.5 eV": 13, "2 eV": 9.1, "3 eV": 15, "5 eV": 12}, "colour_CIELAB": {"L*": 68, "a*": 0, "b*": -4, "C*": 4}, "sunlight_absorbed_by_an_opaque_piece_percent": 48, "daylight_through_a_10_nm_film_percent": 38, "absorption_of_a_small_sphere_in_water_um2_per_um3": {"400 to 700 nm": 15, "700 to 1350 nm": 8.9}, "mean_interband_ε2_from_800_to_2500_nm": 15}, "ground_state": {"method": "r²SCAN", "program": "dft", "energy_above_hull_meV_per_atom": 44, "magnetic_order": "none"}, "notes_on_the_results": {"notes": ["The mean ε₁ first rises through zero at 1.52 eV, but with an ε₂ of 13 that is too damped to count as a plasmon. The lowest zero that is sharp, or has little loss, is the plasmon at 13.45 eV.", "Up to 8 eV, the mean ε₂ of the transitions between bands has local peaks of 15 at 3.0 eV, 15 at 4.6 eV and 8.0 at 7.6 eV. It is already over 1 at 0.3 eV, the lowest energy that is looked at, so no onset is given. A clear window, in which it stays under 1 just above the plasmon, is looked for only where the plasmon lies under 5 eV.", "Between 0.5 and 5 eV, a small sphere of it in water absorbs with its most prominent peak at 1.96 eV, where its cross-section for each volume is 18 μm² per μm³ and ε is 0.63 + 9.9i. By 5 eV that cross-section has risen further, to 44. The sphere's plasmon needs ε₁ near −3.5 and a small ε₂."]}, "run_times": {"this_property": ["r²SCAN single point with independent-particle optics (4 atoms, 1,024 k-points, 67 bands, k·p interpolation between the k-points): 32 s on 4 vCPUs (AMD EPYC)."]}}